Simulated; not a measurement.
{"formula": "TlFe2Br6", "space_group": "C2", "property": "Bader charges", "method": {"name": "r²SCAN+U+rVV10 (U = 2.5 eV on Fe), with Bader's analysis of the density", "program": "our DFT code", "known_error": "In our tests on over 100 crystals, our DFT code's and VASP's mean charges of an element differed by 0.01 e in the median, and by about 0.3 e at most, in perchlorates, where our DFT code's match a calculation with all the electrons."}, "notes": ["Sites are numbered by element in the order of the structure's list, and are given only where an element's atoms differ by 0.05 e or more.", "A Bader charge is not an oxidation state: in a salt it's usually smaller, and in an alloy it also counts how the atoms share the space.", "Our own script averages the atoms' charges, and gives any maximum of the density on a bond between two like atoms of a non-metal or metalloid to those atoms.", "The values leave out spin–orbit coupling.", "The remaining notes are on the crystal's structure and ground state.", "In our tests on five chlorides and bromides, the gap in r²SCAN with a U was up to 1.5 eV too narrow.", "r²SCAN+U+rVV10 can choose the wrong magnetic order, or give one to a crystal that really has none.", "With a U, an order of the d orbitals can distort a crystal far more than it really does."], "structure": {"cell": {"a": 13.581, "b": 13.98, "c": 6.585, "beta": 98.45}, "sites": [["Tl", "2a", 0, 0, 0], ["Tl", "2b", 0, 0.2354, 0.5], ["Fe", "4c", 0.1925, 0.5398, 0.5101], ["Fe", "4c", 0.1948, 0.703, 0.9961], ["Br", "4c", 0.1046, 0.8273, 0.8099], ["Br", "4c", 0.1244, 0.4078, 0.3281], ["Br", "4c", 0.1273, 0.2071, 0.9556], ["Br", "4c", 0.1333, 0.0329, 0.4619], ["Br", "4c", 0.1335, 0.6843, 0.342], ["Br", "4c", 0.1401, 0.5403, 0.8408]], "relaxed_in": "r²SCAN+U+rVV10 (U = 2.5 eV on Fe)", "starting_structure": "a calculated one from the Alexandria database"}, "values": {"mean_charges_e": {"Tl": 0.72, "Fe": 1.3, "Br": -0.55}, "charges_of_unlike_sites_e": {"Fe1": 1.41, "Fe2": 1.19, "Br1": -0.6, "Br2": -0.49, "Br3": -0.63, "Br4": -0.53, "Br5": -0.53, "Br6": -0.53}, "mean_basin_volumes_Å3": {"Tl": 33.3, "Fe": 13.7, "Br": 40.0}}, "ground_state": {"method": "r²SCAN+U+rVV10", "program": "our DFT code", "energy_above_hull_meV_per_atom": 94, "magnetic_order": "antiferromagnetic"}, "notes_on_the_results": {"notes": ["The basins leave out 3% of the cell, where the density is under 0.001 electrons per bohr³.", "The remaining notes are on the crystal's structure and ground state.", "The crystal's relaxation began in space group C2/c with 18 atoms in the primitive cell, and didn't keep that symmetry."]}, "run_times": {"this_property": ["Our DFT code, r²SCAN+U+rVV10 single point with Bader charges (36 atoms, 40 k-points, spin-polarised): 4.9 min on 16 vCPUs (Intel Xeon)."]}}